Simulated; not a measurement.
{"property": "binding of a point defect to a dislocation", "host": "SiC", "host_structure": "zinc-blende", "dislocation": "perfect screw dislocation", "burgers_vector": "1/2⟨110⟩, 3.08 Å long", "line": "⟨110⟩", "form": "glide set, reconstructed with a double period, which in r²SCAN lies 0.05 eV/Å above the lowest form found", "defect": "Ge in place of Si", "series": ["Substitutes for Si, and its vacancy, at the perfect screw dislocation (glide set) in 3C-SiC, by defect", "Ge in place of Si at the dislocations of 3C-SiC, by dislocation"], "definition": "The defect's energy in the perfect crystal less that at its best place found at the core, each over the same cell without it, so that a positive value means attraction. The defect is defined by the atoms added and removed, and may take any shape. The main value has the Fermi level at the middle of each method's own gap, and on each side the charge that HSE06 makes stable there, among those found. The cores' own bands keep their filling.", "cell": "A periodic cell of 576 atoms, 12.3 Å long along the line, has two straight dislocations of opposite sign. Each lies 15 Å from the nearest other, and the cell was strained to cancel its mean stress, except along the line. They were begun undissociated, and the cell is too small for widely split partials. One dislocation takes the defect.", "method": "Plane-wave PAW DFT in our DFT code, at 0 K, with no vibrations or spin–orbit coupling. Every run has a cutoff of 330 eV (the middle of its fade, and below the program's default for many elements) and Gaussian smearing of 0.01 eV. r²SCAN relaxed the structures, at its own lattice. The values in HSE06 and a dielectric-dependent r²SCAN hybrid (15.3% exact exchange, which is 1/ε∞ in r²SCAN) are single points on those. Each supercell's energy follows our DFT code's search for lower electronic states, magnetic ones included. The reference is a perfect supercell of 576 atoms with the same length along the line. Forces are under 0.02 eV/Å, at the k-point (¼, ¼, ¼). Charged cells have Kumagai and Oba's correction, with r²SCAN's static permittivity (a mean of 9.8), and the two cells are aligned by the potential at the atoms farthest from the cores. A charge counts only where our own test finds its carriers bound to the defect, and not spread through the cell or along a core. A carrier that only a hybrid's own relaxation would trap is missed.", "search": "At the core the learned potential PET-MAD made 62 relaxations, from unlike sites and from random leaps. At each charge of the main search another learned potential relaxed 41 starts. DFT relaxed 22 structures: the lowest of those and some sites picked for their strain or bonding, and at other charges its own lowest and some with a bond opened. The perfect crystal was searched likewise, with 3 in DFT.", "known_errors": "This kind of calculation missed its small check against measurements. In Si, r²SCAN binds neutral O 44% and neutral B 90% more strongly than measured, and neutral Au 53% more weakly, though measurements average over sites. A weaker check of sites, mostly against images of nitride alloys, passed with 9 of 10: in eight cases in GaN, AlN and diamond (four from one experiment) r²SCAN puts the solute on the observed side of the core, as its size alone would, and in GaN it picks the dislocation that gathers more Al, but not the one that gathers more Mg. Binding energies in other hosts, and the charge levels, are unchecked. In 15 repeats, a cell with 1.8 times the atoms changed r²SCAN's binding by 0.025 eV (3%) on average, and by up to 0.08 eV (20%) for a charged dopant in GaAs. In 5, a longer line changed it by 0.016 eV (1%) on average. In 29 random cases, two searches from different seeds, one twice as wide and neither with exchanges of atoms, gave main values within 0.05 eV in 25. For a vacancy and an interstitial in SiC they differed by 0.6 and 0.7 eV (19 and 66%). In 6 cases the energy at some charge differed by over 0.1 eV, so the other charges and the levels are less sure. On 67 bindings in 14 semiconductors, r²SCAN in VASP differed by 0.024 eV (2%) on average, and at most by 0.18 eV (43%), for Cu in InP. That leaves out five in which VASP ended in another spin state, and those in which it gave no value. In 58 tests of r²SCAN, PBEsol and RPBE on small cells, these settings gave forces within 0.5% of those at 600 eV with the default cores.", "charge": {"at_the_core": 0, "in_the_perfect_crystal": 0}, "binding_energy_eV": {"r²SCAN": 0.33, "HSE06": 0.32, "dielectric-dependent r²SCAN hybrid": 0.33}, "agreement": "All find attraction. They span 0.01 eV, or 3% of their mean size.", "by_charge": {"+2": {"r²SCAN at the core": "4 C at 1.96–2.14 Å, 0.0 μB, but not stable while the clean core is neutral, so the core itself may hold these carriers", "r²SCAN in the perfect crystal": "leaves holes in a band"}, "+1": {"r²SCAN at the core": "4 C at 1.96–2.10 Å, 1.0 μB, but not stable while the clean core is neutral, so the core itself may hold these carriers", "r²SCAN in the perfect crystal": "not calculated"}, "0": {"r²SCAN at the core": "3 C at 1.92–1.98 Å, 0.0 μB", "r²SCAN in the perfect crystal": "4 C at 1.96 Å, 0.0 μB", "binding_eV": {"r²SCAN": 0.33, "HSE06": 0.32}}, "−2": {"r²SCAN at the core": "leaves electrons in a band", "r²SCAN in the perfect crystal": "leaves electrons in a band"}}, "charge_levels": {"about": "Transitions between the charges that count, in eV above the perfect crystal's valence edge, so with no shallow, hydrogen-like ones. HSE06 has only the charges that r²SCAN makes stable, or nearly so, in or near its gap, at the core or in the crystal. The core's are given only within the window in which the clean core stays neutral, as judged by the clean array's bands and by opening a bond to trap two carriers.", "r²SCAN": {"crystal's_gap": 1.72, "in_the_perfect_crystal": "none found", "window": [0.28, 1.72], "at_the_core": "none found", "binding_eV_with_the_Fermi_level_at_the_window's_ends": [0.33, 0.33]}, "HSE06": {"crystal's_gap": 2.23, "in_the_perfect_crystal": "none found", "window": [0.49, 2.23], "at_the_core": "none found", "binding_eV_with_the_Fermi_level_at_the_window's_ends": [0.37, 0.32]}}, "by_place": {"about": "r²SCAN's binding at each unlike place that it relaxed, with the charge 0 there and in the perfect crystal.", "columns": ["x from the core's middle (Å)", "y", "the clean site's volume (% over the crystal's)", "nearest atoms", "binding (eV)"], "rows": [[-0.8, 0.6, 18.1, "3 C at 1.92–1.98 Å", 0.33], [-0.8, 0.5, 17.9, "3 C at 1.92–1.99 Å", 0.33], [0.4, -2.1, 9.2, "4 C at 1.97–2.08 Å", 0.3], [2.1, 0.4, 9.0, "4 C at 1.96–2.07 Å", 0.3], [-2.4, -2.0, 3.8, "4 C at 1.91–2.10 Å", 0.15], [7.5, -7.1, 0.3, "4 C at 1.96 Å", 0.02, "between the dislocations"], [-3.4, 0.5, -2.3, "4 C at 1.92–2.01 Å", -0.04]]}, "structures_in_r²SCAN": {"about": "Of the main states. Atoms are given in Å from the guest, with z along the line, and at the core y normal to {111}. The crystal's nearest neighbours are 1.89 Å apart. A Löwdin charge depends on its basis, and suits only a comparison of the two places.", "clean_core": {"period_ang": 6.16, "in_6.16_ang_of_line": {"rings_of_3_4_5_or_7_atoms": {"5": 4, "7": 8}, "atoms_without_their_four_usual_neighbours": {"C bonded to 1 C and 3 Si": 2, "Si bonded to 3 C and 1 Si": 2}}, "shortest_and_longest_bonds_ang": {"Si–C": [1.82, 2.04], "C–C": [1.68, 1.68], "Si–Si": [2.52, 2.52]}, "least_and_greatest_bond_angle_deg": [89, 128]}, "at_the_core": {"ang_from_the_core's_middle": 1.0, "clean_site's_Voronoi_volume_percent_over_the_crystal's": 18.1, "clean_site's_neighbours": {"C": 3, "Si": 1}, "electron's_potential_energy_at_the_clean_site_over_the_far_atoms'_eV": 0.23, "nearest_atoms": "3 C at 1.92–1.98 Å", "ang_off_its_site": 0.06, "host_atoms_that_moved_over_0.3_bonds": 0, "Lowdin_charge_e": 0.57, "moment_added_to_the_cell_muB": 0.0, "atoms": ["Ge 0.00 0.00 0.00", "C 1.29 -0.94 1.07", "C 0.04 1.94 0.06", "C -1.75 -0.72 0.58", "Si -0.06 -0.01 -2.51", "Si -2.67 -0.08 -0.98", "Si 1.17 -2.70 0.17", "Si -0.89 2.51 -1.44", "Si 2.94 -0.17 0.71", "Si 1.85 2.39 -0.33", "Si -0.87 2.44 1.66", "C -1.77 -0.73 -2.48", "C 1.25 -0.92 2.72", "Si -1.61 -2.58 1.02", "C -0.63 -3.23 -0.37", "Si -2.60 -0.07 2.10"]}, "in_the_perfect_crystal": {"nearest_atoms": "4 C at 1.96 Å", "ang_off_its_site": 0.0, "host_atoms_that_moved_over_0.3_bonds": 0, "Lowdin_charge_e": 0.88, "moment_added_to_the_cell_muB": 0.0, "relaxation_volume_from_the_cell's_pressure_ang3": 3.0, "atoms": ["Ge 0.00 0.00 0.00", "C 0.92 -0.65 1.60", "C 0.92 -0.65 -1.60", "C -1.84 -0.65 0.00", "C 0.00 1.96 0.00", "Si 0.00 0.00 3.09", "Si 0.00 0.00 -3.09", "Si 1.79 2.53 0.00", "Si -1.79 -2.53 0.00", "Si 0.90 -2.53 1.55", "Si 2.68 0.00 1.55", "Si -0.89 2.53 1.55", "Si -2.68 0.00 1.55", "Si -0.89 2.53 -1.55", "Si 2.68 0.00 -1.55", "Si -2.68 0.00 -1.55", "Si 0.90 -2.53 -1.55"]}}, "run_times": ["r²SCAN relaxation of the host alone in the dipole's cell, with a search for lower electronic states, in our DFT code (576 atoms): 334 s on 16 vCPUs (AMD EPYC).", "a search of a defect's sites and shapes, with the learned potential PET-MAD, 2 runs (576 atoms): 233 to 315 s each on 16 vCPUs (AMD EPYC).", "r²SCAN relaxation of the defect in the dipole's cell, with a search for lower electronic states, in our DFT code, 22 runs (576 atoms): 18 to 47 s each on one H100.", "relaxations with a learned potential, and not DFT, 7 runs (576 atoms): 5 to 15 s each on one shared H100.", "r²SCAN relaxation of the host after the guest has left, in the dipole's cell, with a search for lower electronic states, in our DFT code (576 atoms): 20 s on one H100.", "HSE06 single point of the defect in the dipole's cell, with a search for lower electronic states, in our DFT code, 4 runs (576 atoms): 30 to 31 s each on one H100.", "HSE06 single point of the host alone in the dipole's cell, with a search for lower electronic states, in our DFT code (576 atoms): 31 s on one H100.", "r²SCAN relaxation of carriers that the clean core traps, in the dipole's cell, with a search for lower electronic states, in our DFT code, 4 runs (576 atoms): 308 to 1,838 s each on 16 vCPUs (AMD EPYC).", "HSE06 single point of carriers that the clean core traps, in the dipole's cell, with a search for lower electronic states, in our DFT code (576 atoms): 28 s on one H200.", "HSE06 single point of carriers that the clean core traps, in the dipole's cell, with a search for lower electronic states, in our DFT code (576 atoms): 31 s on one H100.", "dielectric-dependent r²SCAN hybrid single point of the defect in the dipole's cell, with a search for lower electronic states, in our DFT code (576 atoms): 40 s on one H100.", "dielectric-dependent r²SCAN hybrid single point of the host alone in the dipole's cell, with a search for lower electronic states, in our DFT code (576 atoms): 40 s on one H200.", "r²SCAN relaxation of the host alone in the perfect supercell, with a search for lower electronic states, in our DFT code (576 atoms): 245 s on 16 vCPUs (AMD EPYC).", "r²SCAN relaxation of the defect in the perfect supercell, with a search for lower electronic states, in our DFT code, 3 runs (576 atoms): 18 to 27 s each on one H100.", "HSE06 single point of the defect in the perfect supercell, with a search for lower electronic states, in our DFT code (576 atoms): 30 s on one H100.", "HSE06 single point of the host alone in the perfect supercell, with a search for lower electronic states, in our DFT code (576 atoms): 29 s on one H200.", "dielectric-dependent r²SCAN hybrid single point of the defect in the perfect supercell, with a search for lower electronic states, in our DFT code (576 atoms): 40 s on one H100.", "dielectric-dependent r²SCAN hybrid single point of the host alone in the perfect supercell, with a search for lower electronic states, in our DFT code (576 atoms): 36 s on one H200."]}